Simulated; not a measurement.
{"subject": "2H-WS₂ with Sb on 1% of the S sites (3.7×10²⁰ cm⁻³)", "series": ["Dopants on 1% of the S sites of 2H-WS₂ (3.7×10²⁰ cm⁻³)", "Sb on S in 2H-WS₂"], "host": {"name": "2H-WS₂", "space_group": "P6_3/mmc", "conventional_vectors_ang": {"a": [3.17, 0.0, 0.0], "b": [-1.585, 2.746, 0.0], "c": [0.0, 0.0, 12.494]}, "about": "Its lattice was relaxed beforehand in our DFT code, with r²SCAN+rVV10. It's the bulk layered crystal, and not a monolayer. Where the cell has several layers, only one holds a dopant.", "conduction_edge_at": "0.53 of the way from Γ to K", "valence_edge_at": "Γ"}, "cell": {"about": "One neutral dopant in a periodic cell with the undoped lattice, so the dopants form an ordered array, all of them substitutional, with no pairs, clusters or compensating defects. It doesn't show whether so much can be dissolved, or how much of it would be active in a real sample. In particular, one neutral dopant can't form a negative DX centre by taking another's electron.", "formula": "W50S99Sb", "nearest_dopants_apart_ang": 12.5, "vectors_ang": [[0.0, 0.0, 12.494], [7.926, 13.729, 0.0], [-7.926, 13.729, 0.0]]}, "structure": {"method": "r²SCAN+rVV10 in VASP 6.6.1 (our patched build), on a k-mesh of 3×3×3, through Γ, with our own optimiser. PBEsol first relaxed 6 starts with no symmetry in a cell of 72 atoms: the dopant on its site, with its neighbours moved out or in, with a bond broken in either of two ways, and shaken. r²SCAN+rVV10 then relaxed the lowest few there, each with the symmetry that it nearly had, and the best once more with no symmetry and a bond stretched. The lowest, and up to three others that might be lower at this concentration, were then relaxed in this cell. A form with less symmetry is taken only if it's lower by about 0.03 eV. In r²SCAN+rVV10, a dopant whose valence differs from the replaced atom's began with a moment, and unless one is given lost it, or was lower without it. A hybrid's own relaxation, which wasn't run, might trap a carrier that this leaves free.", "site": "S site, beside 3 W", "point_group": "3m", "keeps_the_site's_symmetry": true, "dopant's_move_ang": 0.41, "bonds_ang": ["W 2.726", "W 2.726", "W 2.726"], "the_replaced_atom's_bonds_ang": ["W 2.409", "W 2.409", "W 2.409"], "atoms_near_the_dopant_ang": ["Sb 0.000 0.000 0.000", "W 0.000 1.863 1.990", "W 1.614 -0.931 1.990", "W -1.614 -0.931 1.990", "S 1.593 -2.756 0.425", "S -1.593 -2.756 0.425", "S -1.590 2.758 0.425", "S 1.590 2.758 0.425", "S 3.183 -0.001 0.425", "S -3.183 -0.001 0.425", "S 0.000 1.835 -2.741", "S 1.589 -0.918 -2.741", "S -1.589 -0.918 -2.741", "S 0.000 0.000 3.502", "W 3.180 1.836 1.984", "W -3.180 1.836 1.984", "W 0.000 -3.672 1.984"]}, "lattice_strain": {"method": "r²SCAN+rVV10 in VASP 6.6.1 (our patched build): the doped cell's stress, less the undoped cell's and corrected for the plane waves' cutoff and the forces left on its atoms, over the host's stiffness. This is the strain that would free the cell, to first order, averaged over the dopant's orientations. It includes the free carriers' own effect. The bands below are at the undoped lattice, and the gap's further change is the undoped host's under this strain, in r²SCAN+rVV10.", "known_error": "Against measured lattices, for 17 dopants in Si, Ge, diamond, GaAs, GaSb and two oxides, the median error in the strain over the dopants' density was 0.25 Å³, or 9%, with every sign right, which passed our check. In those oxides, Nb's in SrTiO₃ was 1% too large, and Sn's in In₂O₃ 37% too small. It has no layered host.", "mean_linear_strain_percent": 0.091, "by_axis_percent": {"across c": 0.158, "along c": -0.044}, "linear_strain_over_the_dopants'_density_ang3": 2.47, "gap's_further_change_eV": -0.004}, "bands": {"method": "Each method is a self-consistent run in VASP 6.6.1 (our patched build) on the structure above, with a Gaussian smearing of 0.08 eV and no spin–orbit coupling. Our own script unfolds its orbitals by projecting them on the host's Bloch states. A doped cell's band edge is where most of the weight of the host's edge state has gone, so the dopant's own states may lie in the gap beyond it. Where the dopant splits degenerate states, an edge or valley is the mean of those that fold onto one k-point of the cell. Changes are from the same cell with no dopant, and an edge's own shift is against the mean potential at the cores of the host's atoms beyond the dopant's neighbours. A share on an atom is that of the weight within all the atoms' spheres. Carriers count as free where over half of their orbital (or 35%, if that gives a whole number of them) lies on the host's few states nearest the edge, or nearly all on its nearest dozen, and the edge itself holds some. Two filled orbitals that share one such state evenly count as one. The plane waves reach 330 eV, with the PAW files S_GW, Sb_GW and W_sv. The undoped host's Fermi surface for that many carriers comes from fine k-meshes of its primitive cell, in the same method, at 0 K, and gives the rigid bands' values. The unfolded band's shift and slope at one pair of k-points then give the values with the dopant, and those with the same carriers in a uniform background in its place. Those points lie away from the array's Bragg planes, on HSE06's surface for the nearest of 0.5, 1, 2 or 3 carriers in the cell. An ordered array also slows an orbital just by mixing in the host's states that it folds nearby, as a random alloy wouldn't. So the slope is divided by that which the same mixture of up to 14 of the nearest would have in the rigid bands. The Fermi level and the edges keep the array's repulsion between those states, except among nearly level ones, whose mean is taken. The optical mass is ne²/ε₀ωp², with ωp unscreened, so a measured plasma edge lies lower by about √ε∞. It has no enhancement by phonons. None of these functionals has the carriers' dynamical screening, which narrows a real doped crystal's gap, and only the hybrid has part of their exchange. The array folds host states near the valence edge onto each other, and the dopant's self-consistent potential mixes them. The scattering potential is the root-mean-square matrix element between those that first become nearly level, about 0.34 eV from the edge and 0.46 Å⁻¹ apart, times the cell's volume. Where a second band is nearly level at the same wavevector, the mean includes the element with it too, which may be zero by symmetry. In the Born approximation the rate of scattering between them goes as its square. It isn't a mobility, and says nothing of scattering between other states. It's left out where the dopant mixes them strongly with further levels.", "known_error": "The masses missed our check against measured plasma energies: for 10 pairs of host and dopant, HSE06's median error was 32%, and the meta-GGAs' 19 to 34%. In HSE06, Mo in In₂O₃ got no mass, and counts as a miss. P in Ge was within 1%, Sn in In₂O₃ about 10% too light, C in GaAs 45% too heavy, and Nb in SrTiO₃ 65% too light. Two labs' masses for Al in ZnO themselves differ by a factor of 1.8. The rise of the absorption edge, or of the Fermi level over the valence edge, missed our check: for 10 donors in oxides and GaN, HSE06's was always above the measured one, by a median of 0.24 eV, or 82%, and the meta-GGAs' by 0.23 to 0.29 eV. It had the right order in 39 of the 41 pairs of one lab's samples that differ by over 0.05 eV. The gap's narrowing by carriers missed our check: for Si in β-Ga₂O₃ and Zn in GaAs, HSE06 gave only about 12% of that inferred from measurements, and the meta-GGAs about 5%. In our tests on F in ZnO and Al in Si, a cutoff of 620 eV with finer grids moved the meta-GGAs' change of gap, Fermi level and mass by at most 1%. For Al in 54 atoms of Si, a finer k-mesh moved HSE06's by 3%, 1% and under 1%. The array's shape matters. For 147 dopants in two shapes of cell, scaled to one concentration, r²SCAN's change of gap differed by a median of 0.012 eV (28% of it), and for one in ten by over 0.04 eV, or more than its own size. Between two shapes of cell, for 120 donors and acceptors in r²SCAN, the dopant's effect on the Fermi level differed by a median of 0.006 eV (2% of its depth), and for one in ten by over 0.04 eV (9%). Its effect on the mass differed by under 4% of the mass for nine in ten. ", "r²SCAN, a meta-GGA": {"k_mesh": "3×3×3, through Γ", "spin": "It was run without spin.", "outcome": "Each dopant gives 1 free hole to the host's valence band, or 3.7×10²⁰ cm⁻³.", "undoped_gap_eV": 1.149, "gap_change_eV": -0.037, "conduction_edge": {"shift_eV": 0.005, "weight_kept_percent": 98, "on_the_dopant_percent": 0.4}, "valence_edge": {"shift_eV": 0.042, "weight_kept_percent": 97, "on_the_dopant_percent": 1.6}, "next_valleys": [{"band": "conduction", "at": "0.25 of the way from K to H", "from_the_edge_when_undoped_eV": 0.169, "change_eV": 0.017}], "free_holes": {"with_the_dopant": {"fermi_level_below_the_valence_edge_eV": 0.248, "fermi_level_below_the_conduction_edge_eV": 1.36, "optical_mass_in_electron_masses": 0.76, "unscreened_plasma_energy_eV": 0.817}, "undoped_in_a_uniform_background": {"gap_change_eV": 0.005, "fermi_level_below_the_valence_edge_eV": 0.268, "optical_mass_in_electron_masses": 0.707, "unscreened_plasma_energy_eV": 0.847}, "undoped_with_rigid_bands": {"fermi_level_below_the_valence_edge_eV": 0.268, "optical_mass_in_electron_masses": 0.705, "optical_mass_by_axis": {"across c": 0.678, "along c": 0.768}, "unscreened_plasma_energy_eV": 0.848, "states_at_the_fermi_level_per_eV_cm3": 2.1e+21}, "rigid_bands'_change_with_spin_orbit_coupling": {"fermi_level's_depth_eV": -0.001, "optical_mass_percent": 0}}, "band_at_the_fermi_surface": {"slope_over_the_undoped_band's": 0.93, "with_only_the_seven_nearest_put_down_to_the_array": 0.92, "with_the_array's_own_slowing": 0.86, "weight_kept_percent": 90, "on_the_dopant_percent": 3.3, "mostly_in_its_shell": "p", "on_the_replaced_atom_when_undoped_percent": 0.3}}, "TASK, a meta-GGA made for band gaps": {"k_mesh": "3×3×3, through Γ", "spin": "It was run without spin.", "outcome": "Each dopant gives 1 free hole to the host's valence band, or 3.7×10²⁰ cm⁻³.", "undoped_gap_eV": 1.374, "gap_change_eV": -0.047, "conduction_edge": {"shift_eV": 0.002, "weight_kept_percent": 98, "on_the_dopant_percent": 0.3}, "valence_edge": {"shift_eV": 0.049, "weight_kept_percent": 97, "on_the_dopant_percent": 1.5}, "next_valleys": [{"band": "conduction", "at": "0.25 of the way from K to H", "from_the_edge_when_undoped_eV": 0.022, "change_eV": 0.025}], "free_holes": {"with_the_dopant": {"fermi_level_below_the_valence_edge_eV": 0.258, "fermi_level_below_the_conduction_edge_eV": 1.585, "optical_mass_in_electron_masses": 0.724, "unscreened_plasma_energy_eV": 0.837}, "undoped_in_a_uniform_background": {"gap_change_eV": 0.003, "fermi_level_below_the_valence_edge_eV": 0.279, "optical_mass_in_electron_masses": 0.68, "unscreened_plasma_energy_eV": 0.864}, "undoped_with_rigid_bands": {"fermi_level_below_the_valence_edge_eV": 0.28, "optical_mass_in_electron_masses": 0.679, "optical_mass_by_axis": {"across c": 0.65, "along c": 0.746}, "unscreened_plasma_energy_eV": 0.864, "states_at_the_fermi_level_per_eV_cm3": 2e+21}}, "band_at_the_fermi_surface": {"slope_over_the_undoped_band's": 0.94, "with_only_the_seven_nearest_put_down_to_the_array": 0.93, "with_the_array's_own_slowing": 0.85, "weight_kept_percent": 89, "on_the_dopant_percent": 2.9, "mostly_in_its_shell": "p", "on_the_replaced_atom_when_undoped_percent": 0.3}}, "LAK, a meta-GGA made for gaps and bonding": {"k_mesh": "3×3×3, through Γ", "spin": "It was run without spin.", "outcome": "Each dopant gives 1 free hole to the host's valence band, or 3.7×10²⁰ cm⁻³.", "undoped_gap_eV": 1.193, "gap_change_eV": -0.044, "conduction_edge": {"shift_eV": 0.006, "weight_kept_percent": 98, "on_the_dopant_percent": 0.4}, "valence_edge": {"shift_eV": 0.05, "weight_kept_percent": 97, "on_the_dopant_percent": 1.8}, "next_valleys": [{"band": "conduction", "at": "0.25 of the way from K to H", "from_the_edge_when_undoped_eV": 0.163, "change_eV": 0.02}], "free_holes": {"with_the_dopant": {"fermi_level_below_the_valence_edge_eV": 0.255, "fermi_level_below_the_conduction_edge_eV": 1.404, "optical_mass_in_electron_masses": 0.736, "unscreened_plasma_energy_eV": 0.83}, "undoped_in_a_uniform_background": {"gap_change_eV": 0.002, "fermi_level_below_the_valence_edge_eV": 0.277, "optical_mass_in_electron_masses": 0.688, "unscreened_plasma_energy_eV": 0.859}, "undoped_with_rigid_bands": {"fermi_level_below_the_valence_edge_eV": 0.277, "optical_mass_in_electron_masses": 0.687, "optical_mass_by_axis": {"across c": 0.664, "along c": 0.738}, "unscreened_plasma_energy_eV": 0.859, "states_at_the_fermi_level_per_eV_cm3": 2.1e+21}}, "band_at_the_fermi_surface": {"slope_over_the_undoped_band's": 0.93, "with_only_the_seven_nearest_put_down_to_the_array": 0.93, "with_the_array's_own_slowing": 0.85, "weight_kept_percent": 89, "on_the_dopant_percent": 3.6, "mostly_in_its_shell": "p", "on_the_replaced_atom_when_undoped_percent": 0.3}, "scattering_potential_for_holes_eV_ang3": 73.0}, "no_result": {"HSE06": "It wasn't run in this cell."}, "agreement": "The methods agree on the number of free carriers. At the undoped lattice the gap narrows in r²SCAN, TASK and LAK. Against the rigid bands', the optical mass changes by no more than 8% in r²SCAN, TASK and LAK."}, "run_times": ["PBEsol relaxation of a doped cell in VASP, 6 runs (72 atoms): 358 to 762 s each on 8 vCPUs (AMD EPYC, Intel Xeon).", "r²SCAN+rVV10 relaxation of a doped cell in VASP, 3 runs (72 to 150 atoms): 1,911 to 3,097 s each on 32 vCPUs (AMD EPYC).", "r²SCAN bands of the doped cell in VASP (150 atoms): 2,475 s on 32 vCPUs (Intel Xeon).", "r²SCAN bands of the undoped cell in VASP (150 atoms): 2,547 s on 32 vCPUs (AMD EPYC).", "r²SCAN bands of the undoped cell with carriers in a uniform background in VASP (150 atoms): 1,817 s on 32 vCPUs (AMD EPYC).", "TASK bands of the doped cell in VASP (150 atoms): 1,594 s on 32 vCPUs (AMD EPYC).", "TASK bands of the undoped cell in VASP (150 atoms): 3,076 s on 32 vCPUs (Intel Xeon).", "TASK bands of the undoped cell with carriers in a uniform background in VASP (150 atoms): 2,253 s on 32 vCPUs (AMD EPYC).", "LAK bands of the doped cell in VASP (150 atoms): 2,250 s on 32 vCPUs (AMD EPYC).", "LAK bands of the undoped cell in VASP (150 atoms): 2,008 s on 32 vCPUs (Intel Xeon).", "LAK bands of the undoped cell with carriers in a uniform background in VASP (150 atoms): 1,725 s on 32 vCPUs (AMD EPYC).", "r²SCAN+rVV10 stress of the doped cell in VASP (150 atoms): 3,767 s on 32 vCPUs (Intel Xeon).", "r²SCAN+rVV10 stress of the undoped cell in VASP (150 atoms): 2,596 s on 32 vCPUs (AMD EPYC)."]}